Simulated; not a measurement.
{"formula": "ZnAs2", "space_group": "I4_122", "property": "refractive index and optical absorption", "method": {"name": "r²SCAN by independent particles, moved to HSE06's gap, without excitons, local fields, phonons or spin–orbit coupling", "program": "dft", "known_error": "In our tests on 54 crystals with direct gaps over 1.2 eV, it missed the refractive index measured below the gap by 3% on average, while Abbe numbers were about a quarter too high, and absorption near the edge was often only half the measured."}, "notes": ["The onsets share the error of HSE06's gap. In our tests on 150 semiconductors to which it gave 1 to 4 eV, HSE06 missed the measured gap by 0.3 eV on average, and was up to about 1 eV too narrow in ionic ones.", "Coordinates of k are in the reciprocal axes of the conventional cell."], "caution": "Some of these results are doubtful; see the notes after them.", "structure": {"cell": {"a": 7.655, "c": 4.396}, "sites": [["Zn", "4a", 0, 0, 0], ["As", "8f", 0.4504, 0.25, 0.125]], "relaxed_in": "r²SCAN", "starting_structure": "a calculated one from the Alexandria database"}, "values": {"refractive_index_at_long_wavelengths": 3.7, "electronic_permittivity": 13.7, "refractive_index_at_589_nm": 4.68, "birefringence_at_long_wavelengths": 0.011, "birefringence_at_589_nm": 0.002, "abbe_number": null, "onset_of_direct_absorption_at_1_per_μm_eV": 1.61, "onset_above_band_gap_eV": 0.54, "onset_of_direct_absorption_at_10_per_μm_eV": 2.24, "direct_absorption_at_589_nm_per_μm": 5.7, "efficiency_of_an_ideal_solar_cell_0.5_μm_thick_by_direct_absorption_percent": 18.1}, "ground_state": {"method": "r²SCAN", "program": "dft", "energy_above_hull_meV_per_atom": 82, "magnetic_order": "none"}, "notes_on_the_results": {"notes": ["Every transition is moved up by 0.39 eV, which makes the least direct gap 1.49 eV, as in HSE06. The band gap in HSE06 is 1.07 eV, and without phonons nothing is absorbed between the two.", "The transition across r²SCAN's least direct gap, at a point near k = (0, 0, 0.66), is allowed: its Kane energy 2|p|²/m is 3.32 eV, as a mean over polarisations (0.00 across c and 10 along c).", "Some polarisation reaches 1 per μm at 1.51 eV, and at 1.71 eV all of them do, a spread of 0.19 eV. By axis, it is first reached at 1.71 eV across c and 1.51 eV along c.", "Up to 8 eV, the mean ε₂, smoothed, has a peak of 27 at 3.3 eV.", "Light of 589 nm lies above the direct gap, so the index there is the real part of a complex one, which we haven't tested and which can change fast with the wavelength. The mean index rises by 0.6585 from 656 to 486 nm, for an Abbe number of 5.6, which doesn't count, since the crystal absorbs at or near those wavelengths.", "Sunlight (AM1.5G) offers 44.9 mA/cm² above the band gap of 1.07 eV, of which a film 500 nm thick on a mirror, with no reflection at its front, absorbs 25.7 by direct transitions. With only the radiative loss of a perfect absorber with that gap, a film's efficiency would be 18.1%. With so indirect a gap a real film also absorbs with a phonon's help, as silicon does, and could be far more efficient.", "The remaining notes are on the crystal's structure and ground state.", "The crystal lies 82 meV per atom above another structure of this formula, a measured one (COD 2106677) in space group P2_1/c.", "At its size, the gap in r²SCAN is typically 20 to 40% too narrow, by our tests, and can be under half the real one."]}, "run_times": {"this_property": ["HSE06 single point with band energies (6 atoms, 6×6×6 k-mesh, bands at 3 k-points): 47 s on 16 vCPUs (AMD EPYC).", "r²SCAN single point with independent-particle optics, 2 runs (6 atoms, 256 k-points): 14 s (1 k-point for the optics, 10 empty bands) and 3.3 min (25 empty bands) on 4 vCPUs (AMD EPYC).", "Together these used 27 vCPU-minutes."]}}